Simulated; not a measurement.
{"material": "6 layers of InSe, stacked as AbbA BccB AbbA BccB AbbA BccB", "series": ["6 layers of InSe: the stacking changes", "InSe in alternating (ABA) stacking: the number of layers changes"], "method": "Plane-wave PAW DFT in VASP, with static nuclei and a dipole correction, for a free-standing stack. It's relaxed in r²SCAN+rVV10 at 380 eV and 9×9 k-points, and again in each of rev-vdW-DF2, optB86b-vdW and LDA, on that method's own lattice. The lattice is the lone layer's. HSE06-D3(BJ) gives single points on the r²SCAN+rVV10 structures, at 350 eV and 6×6 k-points. Levels are generalised Kohn–Sham ones, on the mesh and the lines of symmetry, or for HSE06 on its mesh and at the main method's edges and valleys. Spin–orbit coupling is left out unless it's named, and starts with spin were tried in r²SCAN+rVV10. Each layer's type of structure is assumed, and it may never have been made in that form. The stacking is chosen, and keeps its threefold symmetry. It needn't be the lowest. The FFT grids are set by hand, so that compared runs share them, and VASP warns wherever one is under its accurate size.", "definitions": "A stacking's letters are its planes' sites from the bottom, with capitals for the anions and a space between layers. Two layers are parallel if the sites run the same way from the first plane of each to its second. The binding energy is against the layers alone on the same lattice, per area of one interface, and a spacing is between the facing planes of atoms. The potential's step is the electrostatic potential in the vacuum above less that below, and so is positive where the dipole points up. An electron's vacuum level is that much higher below than above. The polarisation is the dipole per area, which is ε₀ times the step. The moved electrons are those that cross the middle of a gap as the layers are put together.", "known_errors": ["Against measurements, r²SCAN+rVV10's mean absolute error, as a share of their mean, is 16% for the steps of BN's and four dichalcogenides' parallel stacks of 2 to 6 layers (chiefly Wang et al., arXiv:2108.07659, and Cao et al., arXiv:2407.20303; 14 values, mostly too low; 18% in changes between like cases, with 13 of 16 the right way; mark met); 0.3% for hexagonal layers' lattice constants, against their bulk crystals' (11 values, mostly too high; 2.2% in changes between like cases, with 53 of 53 the right way; mark met); 1.6% for the distances between layers' middles, against their bulk crystals' (13 values, mostly too high; 3.4% in changes between like cases, with 67 of 67 the right way; mark met). The marks are our own, and were set beforehand.", "r²SCAN+rVV10's steps are 10% off measured ones in bilayers and 20% in thicker stacks, for BN and dichalcogenides. It puts MoS₂'s above those of WS₂, MoSe₂ and WSe₂, where the one study of all four puts it lowest.", "The LDA has no long-range dispersion. Its binding energies in an early sample of bilayers differ from r²SCAN+rVV10's by 34% (144 cases, mostly below, and 50% at worst).", "Band edges and gaps weren't checked against measurements. These methods' gaps, HSE06's included, are usually under a free layer's quasiparticle gap."], "doubts": ["Some of these results are doubtful; see the notes after them."], "layers": [{"layer": "InSe", "structure": "of GaSe's type", "r²SCAN+rVV10": {"own_lattice_constant_A": 4.005, "strain_percent": 0.0, "size_of_its_own_step_V": 0.0}}], "each_layer_against_the_one_below": ["parallel", "parallel", "parallel", "parallel", "parallel"], "lattice_constant_A": {"r²SCAN+rVV10": 4.005, "rev-vdW-DF2": 4.035, "optB86b-vdW": 4.022, "LDA": 3.951}, "binding_energy_meV_per_A2": {"r²SCAN+rVV10": 14.9, "LDA": 10.18}, "spacings_from_the_bottom_A": {"r²SCAN+rVV10": [3.122, 3.116, 3.113, 3.115, 3.122], "rev-vdW-DF2": [3.013, 3.006, 3.004, 3.007, 3.015], "optB86b-vdW": [3.012, 3.007, 3.005, 3.007, 3.014], "LDA": [2.862, 2.863, 2.868, 2.863, 2.864]}, "potential's_step_mV": {"r²SCAN+rVV10": -0.9, "rev-vdW-DF2": -7.0, "optB86b-vdW": -8.0, "LDA": -11.8}, "methods_agree_on_its_sign": "too small to tell in some", "polarisation_pC_per_m": {"r²SCAN+rVV10": -0.008, "rev-vdW-DF2": -0.062, "optB86b-vdW": -0.071, "LDA": -0.104}, "rise_of_the_mean_potential_at_the_atoms_from_each_layer_to_the_next_mV": {"r²SCAN+rVV10": [12.0, 3.8, -2.7, 1.7, -16.2], "rev-vdW-DF2": [11.6, 16.0, -11.0, 8.2, -31.9], "rev-vdW-DF2 with spin–orbit coupling": [11.6, 16.4, -11.1, 8.4, -32.2], "optB86b-vdW": [10.4, 15.0, -10.9, 8.4, -30.7], "LDA": [4.9, 22.8, -18.0, 16.3, -39.1]}, "electrons_moved_up_across_each_gap_1e12_per_cm2": {"r²SCAN+rVV10": [0.22, -0.38, 0.36, -0.34, 0.46]}, "gap_eV": {"r²SCAN+rVV10": 1.046, "rev-vdW-DF2": 0.466, "rev-vdW-DF2 with spin–orbit coupling": 0.45, "optB86b-vdW": 0.542, "LDA": 0.534, "HSE06": 1.377}, "valence_and_conduction_edges_against_the_vacuum_above_eV": {"r²SCAN+rVV10": [-5.642, -4.596], "rev-vdW-DF2": [-5.558, -5.092], "rev-vdW-DF2 with spin–orbit coupling": [-5.533, -5.083], "optB86b-vdW": [-5.532, -4.99], "LDA": [-5.465, -4.932], "HSE06": [-5.846, -4.469]}, "their_places": {"r²SCAN+rVV10": ["0.07 of the way from Γ to K, with 7%, 17%, 26%, 26%, 18% and 7% on the layers from the bottom", "Γ, with 10%, 18%, 22%, 23%, 17% and 10% on the layers from the bottom"], "rev-vdW-DF2 with spin–orbit coupling": ["0.12 of the way from Γ to K, with 8%, 17%, 25%, 24%, 18% and 8% on the layers from the bottom", "Γ, with 14%, 18%, 18%, 19%, 16% and 14% on the layers from the bottom"], "HSE06": ["Γ, with 7%, 17%, 26%, 25%, 18% and 7% on the layers from the bottom", "Γ, with 10%, 18%, 23%, 23%, 17% and 9% on the layers from the bottom"]}, "r²SCAN+rVV10_structure": {"cell_A": [[3.4685, -2.0026, 0.0], [3.4685, 2.0026, 0.0], [0.0, 0.0, 63.0]], "fractional_positions": {"Se": "0.0000 0.0000 0.1217; 0.0000 0.0000 0.2066; 0.3333 0.3333 0.2561; 0.3333 0.3333 0.3410; 0.0000 0.0000 0.3904; 0.0000 0.0000 0.4753; 0.3333 0.3333 0.5247; 0.3333 0.3333 0.6096; 0.0000 0.0000 0.6590; 0.0000 0.0000 0.7439; 0.3333 0.3333 0.7934; 0.3333 0.3333 0.8783", "In": "0.3333 0.3333 0.1420; 0.3333 0.3333 0.1863; 0.6667 0.6667 0.2764; 0.6667 0.6667 0.3207; 0.3333 0.3333 0.4107; 0.3333 0.3333 0.4550; 0.6667 0.6667 0.5450; 0.6667 0.6667 0.5893; 0.3333 0.3333 0.6793; 0.3333 0.3333 0.7236; 0.6667 0.6667 0.8137; 0.6667 0.6667 0.8580"}}, "notes_on_the_results": {"doubts": ["At HSE06's coarser settings r²SCAN+rVV10's step is -0.3 mV, in place of -0.9, so HSE06's isn't given."]}, "run_times": ["r²SCAN+rVV10 relaxation in VASP, 3 runs (4 atoms): 139 to 407 s each on 8 vCPUs (AMD EPYC, Intel Xeon).", "r²SCAN+rVV10 relaxation in VASP, 2 runs (24 atoms): 2,030 to 3,371 s each on 32 vCPUs (AMD EPYC, Intel Xeon).", "r²SCAN+rVV10 single point and bands in VASP (24 atoms): 1,530 s on 32 vCPUs (AMD EPYC).", "rev-vdW-DF2 relaxation in VASP, 2 runs (4 atoms): 170 to 175 s each on 8 vCPUs (AMD EPYC).", "rev-vdW-DF2 relaxation in VASP (24 atoms): 964 s on 32 vCPUs (AMD EPYC).", "rev-vdW-DF2 single point and bands in VASP (24 atoms): 585 s on 32 vCPUs (AMD EPYC).", "rev-vdW-DF2 single point and bands with spin–orbit coupling in VASP (24 atoms): 2,611 s on 32 vCPUs (AMD EPYC).", "optB86b-vdW relaxation in VASP, 2 runs (4 atoms): 178 to 196 s each on 8 vCPUs (AMD EPYC).", "optB86b-vdW relaxation in VASP (24 atoms): 601 s on 32 vCPUs (AMD EPYC).", "optB86b-vdW single point and bands in VASP (24 atoms): 594 s on 32 vCPUs (AMD EPYC).", "LDA relaxation in VASP, 2 runs (4 atoms): 49 to 117 s each on 8 vCPUs (AMD EPYC).", "LDA relaxation in VASP (24 atoms): 999 s on 32 vCPUs (AMD EPYC).", "LDA single point and bands in VASP (24 atoms): 903 s on 32 vCPUs (Intel Xeon).", "r²SCAN+rVV10 single points with spin in VASP (24 atoms): 2,124 s on 32 vCPUs (Intel Xeon).", "r²SCAN+rVV10 single points of the layers, together and alone, in VASP (24 atoms): 1,686 s on 32 vCPUs (AMD EPYC).", "HSE06-D3(BJ) single point in VASP (24 atoms): 6,203 s on 32 vCPUs (Intel Xeon)."]}